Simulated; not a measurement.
{"formula": "AuCr3O8", "space_group": "C2/m", "property": "altermagnetism and spin splitting", "method": {"name": "r²SCAN+U (U = 1 eV on Cr)", "program": "dft", "known_error": "Its classing of a given order agreed with a second analysis for all 137 antiferromagnets in our tests, so it is as sure as the calculated order and structure."}, "notes": ["These values belong to the calculated collinear order, which may well not be the real one, and another order would have others.", "In the calculated order, spins are opposed in half of the Cr1–Cr1 pairs at 5.09 Å and in all at 5.44 Å. An element's sites are numbered as they come in the structure. The real crystal's pattern can be another.", "The values leave out spin–orbit coupling.", "The remaining notes are on the crystal's structure and ground state.", "In our tests on oxides, the gap in r²SCAN with a U missed measured ones by 0.5 eV on average, and was about as often too wide as too narrow.", "With spin–orbit coupling a gap in r²SCAN+U is usually too narrow, so it needn't be nearer the real one than the gap without.", "r²SCAN+U can choose the wrong magnetic order, or give one to a crystal that really has none."], "structure": {"cell": {"a": 8.612, "b": 5.435, "c": 7.961, "beta": 99.88}, "sites": [["Au", "2a", 0, 0, 0], ["Cr", "2c", 0, 0, 0.5], ["Cr", "4i", 0.3262, 0, 0.3013], ["O", "4i", 0.2108, 0, 0.4432], ["O", "4i", 0.2243, 0, 0.1069], ["O", "8j", 0.0609, 0.2509, 0.6744]], "relaxed_in": "r²SCAN+U (U = 1 eV on Cr)", "starting_structure": "a calculated one from the Materials Project"}, "values": {"is_altermagnet": false, "largest_spin_moment_within_a_sphere_μB": 2.3}, "ground_state": {"method": "r²SCAN+U", "program": "dft", "energy_above_hull_meV_per_atom": 60, "magnetic_order": "antiferromagnetic"}, "notes_on_the_results": {"notes": ["It isn't an altermagnet, since a translation takes one spin's atoms to the other's, which makes the two spins' bands the same at every k-point. None of the orders that were searched is one."]}}